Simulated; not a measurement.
{"material": "amorphous Ge₆₈Ti₂₂Si₁₀ oxide", "family": "optical oxide films and glasses", "design": {"base": "Ge", "second": "Ti", "second_percent": 22, "third": "Si", "third_percent": 10, "fourth": null, "fourth_percent": 0}, "nominal_atomic_percent": {"Ge": 22.67, "O": 66.67, "Si": 3.33, "Ti": 7.33}, "method": "One cell of this glass, which learned potentials quenched from the melt and DFT then relaxed. One cell's values scatter about the glass's. Springs kept the hot anions from pairing. So fast a quench leaves more disorder than a real glass has, and the composition may really crystallise or unmix. VASP then calculated the cells in r²SCAN+rVV10 at one k-point, without spin. A cell counts as relaxed if no force is over 0.15 eV/Å. A learned potential proposes how the ions follow a strain or a field, and directions in which it slides are pinned. That can leave one cell's modulus a fifth too high. The moduli are Voigt's averages, an upper bound. Neighbours are counted within 1.32 times the cation's usual distance to its three nearest anions, and their means are over the cations. The mean bond length averages each kind of bond's median. The formation energy is from the elements' crystals and molecules, whose runs had their own cutoff and k-meshes, with no correction. The electrons' responses are plain r²SCAN's. The spectrum is of independent electrons on a finer mesh, with the empty bands raised by HSE06's shift. Tauc's line is fitted where α is 30,000 to 200,000 per cm, and no gap is given where it ends well below the cells' lowest transitions. The index is at 633 nm, from ε∞ in a finite field, with that spectrum's dispersion.", "check_against_measurements": {"summary": "Against measurements on dense films and bulk glasses of oxides and oxynitrides, this method's mean error, and its root-mean-square error in a change, were: density 1% low and 5% (45 cases); Young's modulus 18% low and 21% (29 cases); index 1% high and 3% (34 cases); dielectric constant κ 3% low and 37% (76 cases); Tauc gap 13% low and 23% (31 cases, and 1 with no value). Over amorphous materials of all sorts, they were 1% high and 2% for 50 bond lengths, and 1% high and 13% for 53 coordination numbers. No formation energy or thermal conductivity was compared.", "properties": {"density": {"bar": "met", "least_change_taken_as_resolved": "12%"}, "Young's modulus": {"bar": "missed, with an error in a change of 21% (23% among films), against a bar of 11% and 64% for predicting no change", "least_change_taken_as_resolved": "26%"}, "refractive index": {"bar": "missed, with an error in a change of 4.1% among films, against a bar of 3.5% and 19% for predicting no change", "least_change_taken_as_resolved": "7%"}, "dielectric constant κ": {"bar": "missed, with an error in a change of 37% (45% among films), against a bar of 15% and 90% for predicting no change", "least_change_taken_as_resolved": "57%"}, "Tauc gap": {"bar": "missed, with an error in a change of 23%, against a bar of 9% and 39% for predicting no change", "least_change_taken_as_resolved": "26%"}, "mean bond length": {"bar": "missed, with an error in a change of 2.7% among films, against a bar of 2% and 22% for predicting no change", "least_change_taken_as_resolved": "4%"}, "mean coordination number": {"bar": "missed, with an error in a change of 13% (15% among films), against a bar of 10% and 69% for predicting no change", "least_change_taken_as_resolved": "17%"}}}, "atoms_in_the_cell": {"Ge": 23, "O": 66, "Si": 3, "Ti": 7}, "density_g_per_cm3": 3.513, "youngs_modulus_gpa": 52.411, "mean_coordination": 4.303, "mean_bond_length_angstrom": 1.761, "formation_energy_ev_per_atom": -2.137, "static_dielectric_constant": 7.725, "refractive_index": 1.732, "tauc_gap_ev": 4.91, "bulk_modulus_gpa": 38.348, "shear_modulus_gpa": 20.598, "electronic_dielectric_constant": 2.919, "hse06_gap_between_levels_at_gamma_ev": 4.858, "failures": [], "structure_from_the_learned_potential": {"cubic_cell_side_angstrom": 11.423, "positions_angstrom": {"Ge": [[11.14, 10.826, 5.562], [2.077, 9.785, 3.488], [9.416, 7.578, 9.355], [4.502, 3.891, 1.471], [7.324, 5.002, 1.196], [3.865, 2.534, 6.677], [6.891, 0.565, 8.783], [1.423, 7.376, 5.123], [10.22, 10.219, 0.544], [9.31, 10.288, 8.03], [1.881, 4.708, 6.637], [6.556, 1.965, 0.204], [10.265, 5.059, 11.195], [6.309, 0.156, 2.755], [9.297, 11.147, 3.406], [9.915, 8.108, 4.275], [10.26, 4.972, 8.065], [6.582, 6.272, 9.635], [1.623, 9.335, 0.333], [3.799, 8.763, 6.968], [4.096, 11.198, 5.011], [3.766, 2.633, 9.841], [3.806, 10.809, 9.659]], "O": [[9.977, 6.848, 10.895], [0.58, 0.31, 6.768], [7.707, 7.524, 9.105], [8.808, 9.164, 0.589], [0.458, 4.625, 7.613], [10.02, 4.249, 9.683], [4.805, 7.981, 1.601], [5.75, 0.846, 1.252], [2.775, 4.016, 1.406], [1.768, 5.656, 5.174], [10.013, 9.777, 6.512], [11.107, 7.387, 5.327], [4.037, 0.866, 6.428], [7.585, 2.887, 5.067], [3.315, 5.298, 7.434], [5.476, 5.239, 1.078], [8.914, 9.543, 4.001], [4.895, 3.673, 5.835], [10.278, 7.628, 2.594], [8.576, 7.039, 4.717], [4.874, 7.381, 6.981], [6.41, 9.873, 2.496], [0.503, 4.812, 0.264], [11.372, 8.907, 0.35], [9.906, 9.234, 9.298], [0.6, 1.74, 8.952], [1.869, 10.243, 1.806], [2.184, 8.284, 6.431], [2.209, 3.006, 6.355], [9.282, 5.166, 1.218], [10.296, 2.386, 6.844], [4.691, 9.835, 5.94], [6.197, 5.516, 5.219], [2.535, 7.92, 11.36], [7.186, 4.797, 3.076], [10.344, 11.115, 2.028], [3.441, 9.547, 8.494], [1.887, 10.53, 10.463], [5.198, 0.333, 9.023], [7.463, 3.185, 0.982], [7.435, 1.193, 10.355], [5.009, 3.2, 2.972], [2.386, 11.189, 4.551], [1.131, 2.202, 0.317], [5.795, 7.821, 3.982], [4.461, 2.905, 8.316], [0.31, 9.762, 4.313], [2.057, 8.001, 3.619], [4.941, 2.856, 11.233], [5.363, 0.644, 4.135], [10.296, 6.714, 8.152], [10.808, 0.067, 10.913], [10.103, 0.556, 4.718], [4.507, 9.944, 11.011], [7.495, 5.428, 10.841], [7.934, 0.716, 2.998], [8.83, 4.501, 7.189], [6.128, 5.27, 8.278], [4.0, 9.786, 3.403], [7.564, 6.889, 1.897], [2.558, 3.821, 10.239], [9.872, 0.449, 8.393], [7.371, 1.827, 7.669], [7.577, 10.465, 8.235], [5.149, 7.093, 10.141], [3.021, 1.047, 10.007]], "Si": [[5.219, 8.845, 2.892], [1.694, 3.722, 0.21], [11.093, 1.282, 7.714]], "Ti": [[9.167, 7.449, 1.24], [5.044, 5.59, 6.875], [0.953, 0.859, 10.507], [4.336, 8.166, 11.325], [8.505, 2.793, 6.64], [7.085, 6.565, 3.913], [6.183, 3.776, 4.355]]}}, "structure_relaxed_by_dft": {"cubic_cell_side_angstrom": 11.414, "positions_angstrom": {"Ge": [[11.136, 10.832, 5.548], [2.067, 9.773, 3.475], [9.431, 7.577, 9.349], [4.498, 3.899, 1.478], [7.323, 5.004, 1.212], [3.868, 2.51, 6.673], [6.874, 0.57, 8.773], [1.435, 7.351, 5.11], [10.204, 10.213, 0.523], [9.304, 10.287, 8.017], [1.883, 4.682, 6.618], [6.55, 1.968, 0.201], [10.243, 5.057, 11.2], [6.284, 0.154, 2.747], [9.282, 11.156, 3.394], [9.92, 8.127, 4.282], [10.26, 4.965, 8.059], [6.593, 6.261, 9.616], [1.625, 9.321, 0.319], [3.811, 8.742, 6.973], [4.091, 11.167, 5.012], [3.753, 2.649, 9.839], [3.778, 10.8, 9.669]], "O": [[9.977, 6.848, 10.898], [0.586, 0.316, 6.763], [7.721, 7.509, 9.074], [8.79, 9.155, 0.563], [0.469, 4.603, 7.612], [10.012, 4.243, 9.681], [4.778, 7.961, 1.607], [5.733, 0.836, 1.236], [2.77, 4.024, 1.415], [1.774, 5.625, 5.149], [10.006, 9.775, 6.494], [11.109, 7.371, 5.324], [4.039, 0.836, 6.44], [7.6, 2.886, 5.059], [3.321, 5.277, 7.41], [5.473, 5.254, 1.083], [8.895, 9.55, 3.994], [4.899, 3.652, 5.833], [10.266, 7.649, 2.593], [8.57, 7.06, 4.728], [4.891, 7.36, 7.005], [6.398, 9.858, 2.49], [0.489, 4.817, 0.289], [11.363, 8.9, 0.343], [9.913, 9.24, 9.292], [0.615, 1.754, 8.943], [1.873, 10.24, 1.791], [2.2, 8.254, 6.423], [2.209, 2.978, 6.336], [9.26, 5.175, 1.236], [10.29, 2.408, 6.846], [4.706, 9.804, 5.934], [6.202, 5.498, 5.229], [2.529, 7.899, 11.333], [7.189, 4.803, 3.089], [10.323, 11.115, 2.008], [3.431, 9.536, 8.49], [1.889, 10.526, 10.444], [5.186, 0.332, 9.05], [7.454, 3.188, 0.986], [7.441, 1.208, 10.337], [5.028, 3.191, 2.97], [2.371, 11.162, 4.564], [1.128, 2.207, 0.317], [5.773, 7.806, 3.99], [4.46, 2.902, 8.31], [0.294, 9.75, 4.294], [2.06, 7.985, 3.604], [4.933, 2.862, 11.228], [5.345, 0.647, 4.132], [10.324, 6.71, 8.152], [10.797, 0.073, 10.885], [10.101, 0.577, 4.704], [4.485, 9.922, 11.021], [7.505, 5.442, 10.845], [7.91, 0.727, 2.985], [8.807, 4.519, 7.195], [6.138, 5.229, 8.277], [3.992, 9.779, 3.407], [7.549, 6.905, 1.924], [2.547, 3.844, 10.236], [9.871, 0.458, 8.382], [7.354, 1.832, 7.65], [7.568, 10.461, 8.224], [5.157, 7.086, 10.112], [3.009, 1.059, 10.012]], "Si": [[5.206, 8.83, 2.89], [1.684, 3.732, 0.22], [11.091, 1.298, 7.707]], "Ti": [[9.142, 7.454, 1.25], [5.058, 5.569, 6.874], [0.952, 0.872, 10.497], [4.333, 8.141, 11.312], [8.494, 2.81, 6.641], [7.082, 6.569, 3.929], [6.187, 3.768, 4.364]]}}, "run_times": ["melt and quench on the learned potential PET-MAD-S 1.6 (with VASP's single points, to correct its pressure), 6 runs (99 to 102 atoms): 7,635 to 11,663 s each on 4 vCPUs (AMD EPYC).", "r²SCAN+rVV10 relaxation in VASP, 6 runs (99 to 102 atoms): 599 to 1,730 s each on 16 vCPUs (AMD EPYC).", "r²SCAN response to a field in VASP, 4 runs (99 to 102 atoms): 1,769 to 3,824 s each on 16 vCPUs (AMD EPYC, Intel Xeon).", "r²SCAN response to a field in VASP (again, by damped steps, as the Born charges had missed their sum rule), 3 runs (99 atoms): 1,818 to 4,972 s each on 16 vCPUs (AMD EPYC, Intel Xeon).", "r²SCAN+rVV10 force constants in VASP, 4 runs (99 to 102 atoms): 1,645 to 2,140 s each on 16 vCPUs (AMD EPYC).", "r²SCAN+rVV10 elastic constants in VASP, 5 runs (99 to 102 atoms): 2,586 to 4,510 s each on 16 vCPUs (AMD EPYC).", "HSE06 levels in VASP, 4 runs (99 to 102 atoms): 329 to 501 s each on 16 vCPUs (AMD EPYC).", "r²SCAN optical spectrum in VASP, 4 runs (99 to 102 atoms): 701 to 1,013 s each on 16 vCPUs (AMD EPYC, Intel Xeon).", "r²SCAN+rVV10 elastic constants in VASP, with no result: 2,559 s on 16 vCPUs (AMD EPYC)."]}